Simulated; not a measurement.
{"formula": "Zr2FeIr", "space_group": "Fm-3m", "property": "relaxed structure and formation energy", "method": {"name": "r²SCAN", "program": "dft", "known_error": "On magnetic metals in our tests, it missed measured formation enthalpies by 0.08 eV per atom and volumes by 2% on average. Its competing phases and elements may have used any of our builds. Put on one zero, their energies agreed within 0.13 meV per atom in nine of ten, but about one magnetic run in fifty ended in another state."}, "notes": ["A learned potential took the relaxation's first steps, and DFT finished it. No distortion of lower symmetry was looked for, except any that an order of spins or orbitals brings, so the crystal may be unstable against one.", "The values with spin–orbit coupling rest on a further run, with no atom moved and the spins started along c. All the others leave it out.", "The hull is built from a list of measured and predicted phases of these elements, in the same method. Most of those were relaxed by a learned potential and then loosely by DFT, which in a few left the potential's cell as it was.", "In our tests the cohesive energies of 22 transition metals missed by 0.4 eV per atom on average, and a compound carries its elements' errors in proportion.", "The states at the Fermi level are averaged over about 0.1 eV.", "The formation energy is relative to ω-Zr (lower in r²SCAN than its usual form), ferromagnetic bcc Fe and fcc Ir.", "Our list of phases has no other structure of this formula, so none was compared.", "r²SCAN puts the magnetic metals Cr, Fe and Co too low in energy beside many of their compounds, so one that has been made can seem unstable, most of all where that element is among its competing phases. In our tests, the formation energies of CoSb, Co₂P, Zr₂Co, HfCo₂, FeGe, FeSi and Cr₃Si lay about 0.1 to 0.2 eV per atom above measured ones, but those of Pt's alloys with Cr or Fe (CrPt₃, FePt, FePt₃ and Fe₃Pt) lay about as far below.", "r²SCAN can give a metal moments that are too large, or that the real one lacks, and can choose the wrong order."], "values": {"formation_energy_eV_per_atom": -0.55, "energy_above_hull_meV_per_atom": 59, "cohesive_energy_eV_per_atom": 6.34, "band_gap_eV": 0.0, "states_at_fermi_level_per_eV_per_atom": 0.44, "unenhanced_sommerfeld_coefficient_mJ_per_K2_per_mol_of_atoms": 1.05, "density_g_per_cm3": 10.36, "volume_Å3_per_atom": 17.25, "magnetic_order": "ferromagnetic", "kind_of_order_is_decided_in_this_method": true, "net_moment_μB_per_formula_unit": 1.1, "formation_energy_with_spin_orbit_eV_per_atom": -0.551, "band_gap_with_spin_orbit_eV": 0.0, "states_at_fermi_level_with_spin_orbit_per_eV_per_atom": 0.44, "dimensions_of_bonding": 3, "is_polar": false, "nearest_neighbours_Å": {"Zr–Fe": 2.82, "Zr–Ir": 2.82}, "neighbours": {"Zr": "4 Fe at 2.82 Å, 4 Ir at 2.82 Å and 6 Zr at 3.26 Å", "Fe": "8 Zr at 2.82 Å and 6 Ir at 3.26 Å", "Ir": "8 Zr at 2.82 Å and 6 Fe at 3.26 Å"}, "lowest_mixture_of_other_formulas": [{"formula": "Zr5Ir3", "space_group": "P6_122", "share_of_atoms": 0.5, "formation_energy_eV_per_atom": -0.825, "structure_is_from": "the Materials Project"}, {"formula": "ZrFe2", "space_group": "Fd-3m", "share_of_atoms": 0.375, "formation_energy_eV_per_atom": -0.199, "structure_is_from": "the Materials Project"}, {"formula": "ZrIr", "space_group": "Cmcm", "share_of_atoms": 0.125, "formation_energy_eV_per_atom": -0.972, "structure_is_from": "the Materials Project"}], "energy_above_that_mixture_meV_per_atom": 59}, "structure": {"cell": {"a": 6.511}, "sites": [["Zr", "8c", 0.25, 0.25, 0.25], ["Fe", "4a", 0, 0, 0], ["Ir", "4b", 0.5, 0.5, 0.5]], "relaxed_in": "r²SCAN", "before_relaxation": {"source": "a calculated one from the Alexandria database", "space_group": "Fm-3m", "cell": {"a": 6.526}, "sites": [["Zr", "8c", 0.25, 0.25, 0.25], ["Fe", "4a", 0, 0, 0], ["Ir", "4b", 0.5, 0.5, 0.5]]}}, "notes_on_the_results": {"notes": ["The relaxed crystal is itself among the listed phases, one built by analogy with a form of Hf₂FeIr."]}, "run_times": {"relaxation_and_ground_state": ["The learned potential PET-OMat, first guess at the structure, which DFT may not use (4 atoms): 12 s on 4 vCPUs (AMD EPYC).", "r²SCAN single point, 9 runs: from 4 s (4 atoms, 8×8×8 k-mesh, light settings) to 36 s (16 atoms, 128 k-points, spin-polarised, light settings) on 4 vCPUs (AMD EPYC), summing to 2.3 min.", "r²SCAN single point (8 atoms, 1,728 k-points, spin-polarised): 20 s on 16 vCPUs (AMD EPYC).", "r²SCAN relaxation (4 atoms, 8×8×8 k-mesh, spin-polarised, 5 steps): 10 s on 4 vCPUs (AMD EPYC).", "r²SCAN relaxation, 3 runs (spin-polarised): from 9 s (4 atoms, 3,456 k-points, 5 steps) to 33 s (8 atoms, 1,728 k-points, 4 steps) on 16 vCPUs (AMD EPYC), summing to 52 s.", "r²SCAN single point, 2 runs (4 atoms, spin-polarised, light settings): 8 s (8×8×8 k-mesh) and 9 s (432 k-points) on 4 vCPUs (AMD EPYC).", "r²SCAN single point (8 atoms, 640 k-points, spin-polarised): 40 s on 16 vCPUs (AMD EPYC).", "r²SCAN relaxation (8 atoms, 640 k-points, spin-polarised, 4 steps): 2.1 min on 16 vCPUs (AMD EPYC).", "r²SCAN single point with band energies (4 atoms, 3,456 k-points, bands at 108 k-points, spin-polarised): 21 s on 4 vCPUs (AMD EPYC).", "r²SCAN single point with density of states (4 atoms, 2,000 k-points, spin-polarised): 16 s on 4 vCPUs (AMD EPYC).", "r²SCAN+SOC single point with density of states (4 atoms, 2,000 k-points): 29 s on 16 vCPUs (Intel Xeon).", "Together these used 85 vCPU-minutes."]}}